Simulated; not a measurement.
{"formula": "TaWMoCr", "space_group": "F-43m", "property": "optical response and colour of a metal", "method": {"name": "r²SCAN", "program": "dft", "known_error": "In our tests on 21 metals, its reflectance near 633 nm missed the measured one by 4 percentage points in the median, but by 19 to 28 in copper, TiN and AuAl₂, and in an earlier test by 38 in VN."}, "notes": ["The spectrum is that of independent particles, without local fields or spin–orbit coupling. The free electrons' damping isn't calculated, but taken as 0.1 eV. The transitions between bands are smeared by 0.1 eV, and their lifetimes, which would smooth peaks and dips, are left out.", "A reflectance is a flat surface's at normal incidence, and the colour is that of its mirror reflection in daylight. They and ε are means over polarisations. The film is free-standing and has that mean ε, and the sunlight is AM1.5G. The sphere is far smaller than the wavelength, and a value for a range is a mean over photon energy. The dip is the lowest clear local minimum from 390 to 750 nm, and its place is only rough.", "The lowest plasmon is taken as the first energy at which ε₁ rises through zero with an ε₂ under 2, or under 5 if that zero is sharp. The strongest peak of energy loss can lie far higher. Over 8 eV ε₁ often grazes zero, so the plasmon can be many eV wide, and another zero could have counted. Its energy hasn't been tested against measurement.", "The remaining notes are on the crystal's structure and ground state.", "r²SCAN puts the magnetic metals Cr, Fe and Co too low in energy beside many of their compounds, so one that has been made can seem unstable, most of all where that element is among its competing phases."], "structure": {"cell": {"a": 6.239}, "sites": [["Ta", "4a", 0, 0, 0], ["W", "4b", 0.5, 0.5, 0.5], ["Mo", "4c", 0.25, 0.25, 0.25], ["Cr", "4d", 0.75, 0.75, 0.75]], "relaxed_in": "r²SCAN", "starting_structure": "a calculated one from the Alexandria database"}, "values": {"unscreened_plasma_energy_of_free_electrons_eV": 6.36, "lowest_plasmon_eV": 15.69, "interband_onset_eV": null, "reflectance_percent": {"450 nm": 59, "550 nm": 54, "633 nm": 55, "650 nm": 56}, "permittivity_at_633_nm": {"ε1": 3.7, "ε2": 25}, "dip_in_reflectance": {"wavelength_nm": 540, "reflectance_percent": 54}, "interband_ε2": {"0.5 eV": 53, "0.75 eV": 38, "1 eV": 37, "1.25 eV": 40, "1.5 eV": 27, "2 eV": 24, "3 eV": 24, "5 eV": 13}, "colour_CIELAB": {"L*": 79, "a*": 2, "b*": -3, "C*": 3}, "sunlight_absorbed_by_an_opaque_piece_percent": 37, "daylight_through_a_10_nm_film_percent": 17, "absorption_of_a_small_sphere_in_water_um2_per_um3": {"400 to 700 nm": 9.3, "700 to 1350 nm": 4.4}, "mean_interband_ε2_from_800_to_2500_nm": 38}, "ground_state": {"method": "r²SCAN", "program": "dft", "energy_above_hull_meV_per_atom": 133, "magnetic_order": "none"}, "notes_on_the_results": {"notes": ["The mean ε₁ first rises through zero at 1.67 eV, but with an ε₂ of 26 that is too damped to count as a plasmon. The lowest zero that is sharp, or has little loss, is the plasmon at 15.69 eV.", "The mean ε₂ of the transitions between bands is already over 1 at 0.3 eV, the lowest energy that is looked at, so no onset is given. A clear window, in which it stays under 1 just above the plasmon, is looked for only where the plasmon lies under 5 eV.", "Between 0.5 and 5 eV, a small sphere of it in water absorbs with its most prominent peak at 4.96 eV, where its cross-section for each volume is 40 μm² per μm³ and ε is −4.4 + 13i. The sphere's plasmon needs ε₁ near −3.5 and a small ε₂."]}, "run_times": {"this_property": ["r²SCAN single point with independent-particle optics (4 atoms, 1,024 k-points, 68 bands, k·p interpolation between the k-points): 49 s on 4 vCPUs (Intel Xeon)."]}}